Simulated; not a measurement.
{"formula": "BaCa2Pt2", "space_group": "I4/mmm", "property": "electric field gradients and quadrupole couplings", "method": {"name": "r²SCAN", "program": "dft", "known_error": "These runs use's own PAW data, which differ from the ground state's."}, "notes": ["The gradients are for atoms at rest. Vzz is the tensor's principal value of largest size. A coupling is the size of eQVzz/h, for the isotope's tabulated quadrupole moment Q (Stone, IAEA, INDC(NDS)-0833, 2021).", "Spin–orbit coupling is left out, which can move the gradients at and beside Pt. In our tests it moved some heavy elements' by next to nothing, and Bi's in Bi₂Se₃ by over half.", "We haven't compared a gradient at Pt with measurement, so the known error doesn't cover it."], "caution": "Some of these results are doubtful; see the notes after them.", "structure": {"cell": {"a": 4.705, "c": 12.598}, "sites": [["Ba", "2a", 0, 0, 0], ["Ca", "4d", 0, 0.5, 0.25], ["Pt", "4e", 0, 0, 0.3939]], "relaxed_in": "r²SCAN", "starting_structure": "a calculated one from the Open Quantum Materials Database"}, "values": {"sites": {"Ba": {"Vzz_1e21_V_per_m2": 12.8, "asymmetry": 0.0, "isotope": "137Ba", "quadrupole_coupling_size_MHz": 72.8, "highest_NQR_line_MHz": 36.4}, "Ca": {"Vzz_1e21_V_per_m2": 0.33, "asymmetry": 0.0, "isotope": "43Ca", "quadrupole_coupling_size_MHz": 0.322, "highest_NQR_line_MHz": 0.069}, "Pt": {"Vzz_1e21_V_per_m2": -17.5, "asymmetry": 0.0, "Vzz_axis": "along c (towards a neighbouring Pt)"}}}, "ground_state": {"method": "r²SCAN", "program": "dft", "energy_above_hull_meV_per_atom": 63, "magnetic_order": "none"}, "notes_on_the_results": {"notes": ["By Löwdin's projections in the DFT code, Pt's d orbitals hold 9.20 electrons, and dxy + dx²−y² − (dxz + dyz)/2 − dz² is +0.09, with z along the axis of Vzz. These counts move charge from anions to cations, so they compare only between sites with like neighbours, and to about 0.03 electron. A positive imbalance makes Vzz more positive, but uneven p orbitals, which aren't counted, often outweigh it.", "The gradient at Pt is what is left of large parts that cancel.", "At Ba and Ca, a coarser mesh of k-points may change the gradient by up to a quarter, or by 0.04 × 10²¹ V/m² where it is small."]}, "run_times": {"this_property": ["r²SCAN single point with electric field gradients (5 atoms, 3,087 k-points): 44 s on 4 vCPUs (Intel Xeon).", "r²SCAN single point with electric field gradients on a coarser k-mesh as a check (5 atoms, 1,600 k-points): 36 s on 4 vCPUs (Intel Xeon).", "r²SCAN single point (5 atoms, 800 k-points): 29 s on 4 vCPUs (Intel Xeon).", "Together these used 7.3 vCPU-minutes."]}}